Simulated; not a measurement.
{"formula": "Ag2CdPdF6", "space_group": "C2/m", "property": "Bader charges", "method": {"name": "r²SCAN, with Bader's analysis of the density", "program": "our DFT code", "known_error": "In our tests on over 100 crystals, our DFT code's and VASP's mean charges of an element differed by 0.01 e in the median, and by about 0.3 e at most, in perchlorates, where our DFT code's match a calculation with all the electrons."}, "notes": ["Sites are numbered by element in the order of the structure's list, and are given only where an element's atoms differ by 0.05 e or more.", "A Bader charge is not an oxidation state: in a salt it's usually smaller, and in an alloy it also counts how the atoms share the space.", "Our own script averages the atoms' charges, and gives any maximum of the density on a bond between two like atoms of a non-metal or metalloid to those atoms.", "The remaining notes are on the crystal's structure and ground state.", "r²SCAN puts Cu's and Ag's filled d levels too high, so such a compound's gap is typically 1 to 2 eV too narrow, and can close."], "structure": {"cell": {"a": 11.13, "b": 6.074, "c": 4.35, "beta": 101.41}, "sites": [["Ag", "4i", 0.2782, 0, 0.7916], ["Cd", "2a", 0, 0, 0], ["Pd", "2d", 0, 0.5, 0.5], ["F", "4i", 0.1824, 0, 0.2808], ["F", "8j", 0.0902, 0.2756, 0.7787]], "relaxed_in": "r²SCAN", "starting_structure": "a calculated one from the Alexandria database"}, "values": {"mean_charges_e": {"Ag": 0.78, "Cd": 1.5, "Pd": 1.1, "F": -0.69}, "charges_of_unlike_sites_e": {"F1": -0.74, "F2": -0.67}, "mean_basin_volumes_Å3": {"Ag": 18.8, "Cd": 14.5, "Pd": 16.0, "F": 12.7}}, "ground_state": {"method": "r²SCAN", "program": "our DFT code", "energy_above_hull_meV_per_atom": 51, "magnetic_order": "none"}, "run_times": {"this_property": ["Our DFT code, r²SCAN single point with Bader charges (10 atoms, 270 k-points): 27 s on 4 vCPUs (Intel Xeon)."]}}